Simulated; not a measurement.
{"formula": "Y8In", "space_group": "I4/mmm", "property": "orbital make-up of the electronic states", "method": {"name": "r²SCAN, with Löwdin's projections of the states", "program": "our DFT code", "known_error": "In our tests on 61 crystals, our DFT code and VASP agreed within 0.05 eV on a centre and 1 point on a share nine times in ten, but another choice of orbitals often changes a share by 10 to 60% of itself, and typically moves a centre by 0.1 eV, or by 0.3 for an early metal's d and 0.7 for a metal's p."}, "notes": ["Our DFT code projects the states on free atoms' orbitals, made orthogonal by Löwdin's method, and our own script averages over energy, so counts and shares are approximate.", "A shell's centre is the mean energy of the middle 80% of its filled states, over all its element's atoms, and its marks are the means around their 10% and 90% points. Its count includes its share of the bonds, so a formally empty shell has one too.", "Energies are from the Fermi level, and states are counted down to −17 eV. A shell may have gaps between its marks, so its centre is a mean and needn't be a level. Weight in a distant band can pull a mark far out, and the centre too.", "Densities of states are of both spins, and are converged to about 5%, except beside narrow peaks and in dips. Those at the Fermi level are averaged over about 0.1 eV, so beside a steep edge they take in its tail.", "The rest of the states lies in shells that aren't named, such as most elements' outer s, or in no orbital, as between the atoms. Most metals' empty p shells aren't projected on, so their neighbours' counts and shares take in part of that weight.", "The d shell of Y is wide enough to take in part of the neighbours' states, so its weight in the filled states and at the Fermi level can be too high.", "These states are calculated without spin–orbit coupling, which would split In 5p.", "The remaining notes are on the crystal's structure and ground state.", "r²SCAN can give a metal moments that are too large, or that the real one lacks, and can choose the wrong order."], "caution": "The crystal's structure or ground state is in some doubt; see the notes after the results.", "structure": {"cell": {"a": 12.095, "c": 3.924}, "sites": [["Y", "8h", 0.34, 0.34, 0], ["Y", "8i", 0.3366, 0, 0], ["In", "2a", 0, 0, 0]], "relaxed_in": "r²SCAN", "starting_structure": "a calculated one from the Alexandria database"}, "values": {"filled_shells": {"Y 4d": {"electrons_per_atom": 2.0, "centre_eV": -1.14, "lower_mark_eV": -2.4, "upper_mark_eV": -0.3}, "In 5s": {"electrons_per_atom": 1.2, "centre_eV": -5.59, "lower_mark_eV": -6.4, "upper_mark_eV": -3.4}, "In 5p": {"electrons_per_atom": 2.5, "centre_eV": -1.73, "lower_mark_eV": -3.5, "upper_mark_eV": -0.5}}, "states_at_the_fermi_level_per_eV_per_atom": 0.84, "mean_states_per_eV_per_atom_in_ranges_from_the_fermi_level": {"−1.5 to 0 eV": 1.04, "−0.3 to 0 eV": 0.52, "0 to 0.3 eV": 1.47, "0 to 1.5 eV": 1.45}, "shares_at_the_fermi_level_percent": {"Y 4d": 86, "In 5p": 4, "the rest": 10}, "states_at_the_fermi_level_per_eV_per_atom_of_its_element": {"Y 4d": 0.82, "In 5s": 0.02, "In 5p": 0.27}}, "ground_state": {"method": "r²SCAN", "program": "our DFT code", "energy_above_hull_meV_per_atom": 96, "magnetic_order": "antiferromagnetic"}, "notes_on_the_results": {"notes": ["Within 1.5 eV of the Fermi level the density of states, per eV and atom and averaged over about 0.1 eV, is highest (1.99) at +0.55 eV. It stays above half of that from +0.03 to +1.28 eV. Within 1.5 eV of the Fermi level it is lowest (0.49) at −0.15 eV.", "The remaining notes are on the crystal's structure and ground state.", "Started from a learned potential's guess instead, DFT relaxes the crystal into another form, with space group I4/mmm and 31.85 Å³ per atom, which is 10 meV per atom lower, and which the energy above the hull doesn't count."]}, "run_times": {"this_property": ["Our DFT code, r²SCAN single point with density of states (9 atoms, 10×10×10 k-mesh, 18×18×18 k-mesh for the density of states, spin-polarised): 10 min on 16 vCPUs (AMD EPYC)."]}}